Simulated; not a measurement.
{"formula": "Cu2HgSiTe2S2", "space_group": "C2", "property": "point defect", "of": {"defect": "N on Te's site"}, "method": {"name": "r²SCAN supercell at one k-point, searched from several starting structures in PBEsol, corrected for its size, and set against HSE06's band edges", "program": "VASP 6.6.1, with our DFT code for the band edges and the permittivity, and pydefect 0.10.1 for the correction", "known_error": "Twenty-four acceptors' levels were 0.26 eV from measured ones on average, and mostly too deep; formation energies were 0.5 eV off for Schottky and Frenkel pairs, nearly all in halides, and a like calculation of neutral oxygen vacancies was 0.8 eV off."}, "notes": ["Charges from +1 to −1 were calculated, in a supercell of 48 atoms whose images lie 10.8 Å apart. There, at one mean-value k-point, away from Γ, VASP relaxed nine defect structures with PBEsol, and then, with r²SCAN, the best at each charge that the defect held. A relaxation stops, often at its first step in the second functional, once it is predicted to gain under 4 meV more in the first or 8 meV in the second, and that gain is counted. One that runs out of steps may have up to 50 meV left. The size correction (after Kumagai and Oba) uses a static permittivity of 12.1 to 15.4 by axis, from our DFT code's perturbation theory with r²SCAN. That functional gives this crystal a direct gap of only 0.39 eV, so the permittivity is a rough one, from a coarse k-mesh that avoids the points of high symmetry.", "Only the nearest neighbours are listed, so longer bonds may be left out.", "The remaining notes are on the crystal's structure and ground state.", "r²SCAN puts Cu's and Ag's filled d levels too high, so such a compound's gap is typically 0.6 to 1.1 eV too narrow, and can close."], "caution": "Some of these results are doubtful; see the notes after them.", "structure": {"cell": {"a": 12.314, "b": 5.816, "c": 5.8, "beta": 116.01}, "sites": [["Cu", "4c", 0.2499, 0, 0.3033], ["Hg", "2a", 0, 0.5007, 0], ["Si", "2b", 0, 0.0482, 0.5], ["Te", "4c", 0.1412, 0.7927, 0.861], ["S", "4c", 0.1261, 0.2376, 0.4032]], "relaxed_in": "r²SCAN", "starting_structure": "a calculated one from the Open Quantum Materials Database"}, "values": {"host_band_gap_eV": 1.01, "stable_charges": [0, -1], "transition_levels": [{"charges": "0/-1", "above_valence_band_eV": 0.02, "below_conduction_band_eV": 0.99, "kind": "shallow acceptor"}], "formation_energy_with_fermi_level_at_valence_band_top_eV": {"0": 3.7, "-1": 3.72}, "formation_energy_with_fermi_level_in_mid_gap_eV": 3.22, "growth_for_these_energies": {"favours_the_defect": "most", "chemical_potentials_from_elements_at_0_K_eV": {"N": -2.03, "Te": -0.18}, "in_equilibrium_with": ["the phases into which the crystal would decompose, in its place", "solid Cu₄Si from our own calculations", "solid SiS₂ from the Materials Project", "solid Cu₅Si₂S₇ (structure by analogy)", "solid Cu₃SiTe₄ from Alexandria", "solid Si₃N₄ from the Materials Project"]}}, "ground_state": {"method": "r²SCAN", "program": "our DFT code", "energy_above_hull_meV_per_atom": 76, "magnetic_order": "none"}, "notes_on_the_results": {"notes": ["Aligned by the mean electrostatic potential, HSE06's valence-band top lies 0.51 eV below r²SCAN's, and its conduction-band bottom 0.11 eV above r²SCAN's, whose gap is 0.39 eV with the supercell's settings. These values leave out spin–orbit coupling, which narrows the ground state's gap by 0.04 eV. Unless it is said below, a deep level stays put while those edges move, so its depth changes by that edge's shift.", "The level (0/−1) is shallow: no deeper state of its hole was found by a search that began in PBEsol, and a hydrogen-like model with a calculated band mass of 0.34 free-electron masses binds it by roughly 0.023 eV.", "At a charge of −1, it has 1 Si at 1.69 Å, 2 Cu at 1.92 Å and 1 Hg at 2.45 Å, where Te had 1 Si at 2.53 Å, 2 Cu at 2.60 Å and 1 Hg at 2.79 Å, and lies 0.4 Å off the site, and 2 Cu atoms have moved 1.1 to 1.2 Å towards the defect's site.", "These energies put the crystal 76 meV per atom above its competing phases of other formulas, so it is taken as level with them, which narrows the chemical potentials' range or fixes them.", "N₂ is taken as no richer than at 1000 K and 1 bar, and all else is at 0 K. No growth is in equilibrium with so unstable a crystal. Its own atoms' chemical potentials are on average 0.08 eV higher than those that are used, and one element's may be many times that, which would shift the formation energies, but not the levels."]}, "run_times": {"this_property": ["Our DFT code, r²SCAN single point (8 atoms, 48 k-points): 9 s on 4 vCPUs (AMD EPYC).", "Our DFT code, HSE06 single point with band energies (8 atoms, 75 k-points, bands at 2 k-points): 3.2 min on 16 vCPUs (Intel Xeon).", "Our DFT code, r²SCAN single point with band energies (8 atoms, 5×5×5 k-mesh, bands at 4 k-points): 17 s on 4 vCPUs (AMD EPYC).", "Our DFT code, r²SCAN DFPT permittivity and Born charges with their ground state (8 atoms, 50 k-points): 2.5 min on 16 vCPUs (AMD EPYC).", "Our DFT code, r²SCAN DFPT Γ-point phonons with their ground state (8 atoms, 50 k-points): 13 min on 16 vCPUs (Intel Xeon).", "pydefect, finite-size charge corrections, 7 runs: 2 to 3 s each on 4 vCPUs (AMD EPYC), summing to 20 s.", "Its runs, timed or not, include those on the perfect crystal, and any on an element, but not those behind its hull of competing phases."]}}